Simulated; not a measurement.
{"formula": "C16H17IO3", "space_group": "P-1", "property": "refractive index and optical absorption", "method": {"name": "r²SCAN+rVV10 by independent particles, moved to HSE06's gap, without excitons, local fields, phonons or spin–orbit coupling", "program": "dft", "known_error": "In our tests on three crystals of molecules or rare-gas atoms the refractive index was 6 to 9% too high, partly because their relaxed cells are denser than the measured ones."}, "notes": ["Local fields, which are strong in a molecule or a molecular ion, would lower the index most along its bonds, and can halve the birefringence, though they hardly changed a carbonate's. If p, d or f levels of I form a band edge, spin–orbit coupling mixes them, which can brighten a weak or forbidden transition, though not one that parity forbids, and can shrink the spread between polarisations.", "The onsets rest on HSE06's gap, which is too narrow in such crystals, and leave out excitons, which lower a real edge and so take back much of that error, or reverse it. In our two tests, that gap lay 0.3 and 0.4 eV above the measured edge of absorption.", "Coordinates of k are in the reciprocal axes of the conventional cell.", "The remaining notes are on the crystal's structure and ground state.", "In a crystal of molecules, the gap in r²SCAN+rVV10 was typically 35 to 45% narrower than by G₀W₀ in our tests."], "structure": {"cell": {"a": 7.533, "b": 10.038, "c": 10.569, "alpha": 78.79, "beta": 74.4, "gamma": 69.23}, "sites": [["C", "2i", 0.0021, 0.1463, 0.3625], ["C", "2i", 0.0173, 0.2372, 0.4544], ["C", "2i", 0.0304, 0.4233, 0.2529], ["C", "2i", 0.0865, 0.7767, 0.7338], ["C", "2i", 0.1246, 0.3314, 0.8148], ["C", "2i", 0.1272, 0.3347, 0.3685], ["C", "2i", 0.1532, 0.6171, 0.7352], ["C", "2i", 0.1945, 0.6651, 0.4858], ["C", "2i", 0.2917, 0.5792, 0.6008], ["C", "2i", 0.2882, 0.7814, 0.2573], ["C", "2i", 0.2989, 0.7602, 0.3901], ["C", "2i", 0.3207, 0.4266, 0.087], ["C", "2i", 0.3641, 0.8798, 0.1685], ["C", "2i", 0.3945, 0.8361, 0.4304], ["C", "2i", 0.4511, 0.959, 0.2108], ["C", "2i", 0.469, 0.9351, 0.3415], ["H", "2i", 0.0746, 0.3577, 0.9167], ["H", "2i", 0.0602, 0.0307, 0.3756], ["H", "2i", 0.0931, 0.1751, 0.5322], ["H", "2i", 0.1103, 0.2283, 0.8104], ["H", "2i", 0.178, 0.5917, 0.4293], ["H", "2i", 0.2217, 0.5609, 0.8177], ["H", "2i", 0.2172, 0.7211, 0.2249], ["H", "2i", 0.2775, 0.3244, 0.7787], ["H", "2i", 0.2848, 0.5434, 0.0699], ["H", "2i", 0.3289, 0.4648, 0.5952], ["H", "2i", 0.353, 0.8958, 0.0661], ["H", "2i", 0.4259, 0.6001, 0.5961], ["H", "2i", 0.3976, 0.3808, -0.0057], ["H", "2i", 0.4133, 0.384, 0.1588], ["H", "2i", 0.4116, 0.8178, 0.5314], ["H", "2i", 0.4588, 0.0058, 0.6257], ["H", "2i", 0.4948, 0.9614, 0.8573], ["O", "2i", 0.0069, 0.4338, 0.7307], ["O", "2i", 0.1489, 0.3859, 0.1284], ["O", "2i", 0.2747, 0.3437, 0.3861], ["I", "2i", 0.1349, 0.8712, 0.8748]], "relaxed_in": "r²SCAN+rVV10", "starting_structure": "a measured one from the Crystallography Open Database"}, "values": {"refractive_index_at_long_wavelengths": 1.73, "electronic_permittivity": 3.0, "refractive_index_at_589_nm": 1.77, "refractive_index_at_589_nm_by_polarisation": {"at 50° from a": 1.63, "at 43° from b": 1.78, "at 27° from c": 1.87}, "birefringence_at_long_wavelengths": 0.212, "birefringence_at_589_nm": 0.236, "abbe_number": 31, "onset_of_direct_absorption_at_1_per_μm_eV": 4.32, "onset_above_band_gap_eV": 0.01, "onset_of_direct_absorption_at_10_per_μm_eV": 5.07, "direct_absorption_at_589_nm_per_μm": 0, "efficiency_of_an_ideal_solar_cell_0.5_μm_thick_by_direct_absorption_percent": 0.0}, "ground_state": {"method": "r²SCAN+rVV10", "program": "dft", "energy_above_hull_meV_per_atom": 228, "magnetic_order": "none"}, "notes_on_the_results": {"notes": ["Every transition is moved up by 1.07 eV, which makes the least direct gap 4.31 eV, as in HSE06. That is also its band gap.", "The transition across r²SCAN+rVV10's least direct gap, at the zone-boundary point k = (0.5, 0, 0), is weak: its Kane energy 2|p|²/m is 0.13 eV, as a mean over polarisations. The first transition at that point whose mean Kane energy is 1 eV or more lies 1.52 eV higher.", "Some polarisation reaches 1 per μm at 4.31 eV, and at 5.03 eV all of them do, a spread of 0.72 eV. The first polarisation lies at 6° from c and the last at 28° from b, 70° apart. In between, the strongest absorption falls back to 0.31 per μm, at 4.71 eV.", "Up to 11 eV, the mean ε₂, smoothed by 0.1 eV, has peaks of 0.35 at 4.5 eV, 3.2 at 6.5 eV, 1.5 at 8.2 eV and 2.1 at 8.9 eV."]}, "run_times": {"this_property": ["HSE06 single point with band energies (74 atoms, 12 k-points, bands at 7 k-points): 26 s on 32 vCPUs (AMD EPYC).", "r²SCAN+rVV10 single point with independent-particle optics (74 atoms, 36 k-points, 291 bands, k·p interpolation between the k-points): 48 s on 16 vCPUs (AMD EPYC).", "r²SCAN+rVV10 single point with independent-particle optics (74 atoms, 36 k-points, 1 k-point for the optics, 103 empty bands): 31 s on 16 vCPUs (AMD EPYC).", "Together these used 35 vCPU-minutes."]}}